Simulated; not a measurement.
{"formula": "PtInS", "space_group": "Pmn2_1", "property": "band gap", "method": {"name": "HSE06, without phonons or spin–orbit coupling, but for the values that name the coupling", "program": "dft", "known_error": "In our tests HSE06 closed several narrow gaps, of up to 0.3 eV, and an optical one of 0.75 eV. A zero can also be false where the real crystal has a lower symmetry."}, "notes": ["The calculation keeps the crystal's symmetry, so it could miss a gap that needs orbitals or charges to order, or atoms to pair."], "structure": {"cell": {"a": 10.73, "b": 5.285, "c": 6.365}, "sites": [["Pt", "2a", 0, 0.2304, 0], ["Pt", "4b", 0.1661, 0.7247, 0.4501], ["In", "2a", 0, 0.3892, 0.6107], ["In", "4b", 0.1602, 0.913, 0.8349], ["S", "2a", 0, 0.9997, 0.3468], ["S", "4b", 0.1754, 0.5313, 0.087]], "relaxed_in": "r²SCAN", "starting_structure": "a calculated one from the Alexandria database"}, "values": {"band_gap_eV": 0.0, "band_gap_with_spin_orbit_eV": 0.0}, "ground_state": {"method": "r²SCAN", "program": "dft", "energy_above_hull_meV_per_atom": 70, "band_gap_eV": 0.0, "band_gap_with_spin_orbit_eV": 0.0, "magnetic_order": "none"}, "notes_on_the_results": {"notes": ["When HSE06 is made self-consistent with spin–orbit coupling, there is still no gap."]}, "run_times": {"this_property": ["HSE06 single point with band energies (18 atoms, 75 k-points, bands at 11 k-points): 2.0 min on 16 vCPUs (Intel Xeon).", "HSE06 single point (18 atoms, 75 k-points): 1.9 min on 16 vCPUs (Intel Xeon).", "r²SCAN+SOC single point with band energies (18 atoms, 80 k-points, with a search for the band edges over many further k-points): 64 s on 16 vCPUs (Intel Xeon).", "HSE06+SOC single point with band energies (18 atoms, 75 k-points, bands at 4 k-points): 46 min on 8 vCPUs (Intel Xeon).", "Together these used 7.4 vCPU-hours."]}}